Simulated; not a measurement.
{"formula": "BiCuOSe", "space_group": "P4/nmm", "property": "core-level binding energy in X-ray photoemission", "of": {"line": "Cu 2p3/2"}, "method": {"name": "HSE06 without the valence electrons' spin–orbit coupling, with a core electron taken out of one atom in a supercell of 64 atoms, and the valence electrons relaxed (ΔSCF)", "program": "dft", "known_error": "In our tests without moments, this calculation in HSE06 put 15 measured lines of elements past Ti too low by 0.4 to 2.8 eV, so only differences between one element's crystals should be set against measurements."}, "notes": ["The hole leaves the supercell charged. The DFT code adds 0.16 eV for its periodic images, with the electrons' permittivity of 11.7 to 13.5 that it gives in r²SCAN.", "Counted from the valence band's top, an energy tells as much of that top as of the atom's charge, and a spectrum that is counted from the Fermi level would lie higher.", "The energies are the calculation's own, with no measured line to set their scale. In the supercell, the DFT code's search for a lower state of the electrons was off. Satellites, vibrations and surfaces are left out.", "The remaining notes are on the crystal's structure and ground state.", "The ground state's two gaps alone don't show whether spin–orbit coupling has inverted the bands.", "r²SCAN puts Cu's and Ag's filled d levels too high, so such a compound's gap is typically 0.6 to 1.1 eV too narrow, and can close.", "With spin–orbit coupling a gap in r²SCAN is usually too narrow, unless the bands are inverted, so it needn't be nearer the real one than the gap without."], "values": {"binding_energy_from_the_valence_band_top_eV": 929.67, "counted_from": "the valence band's top"}, "structure": {"origin_choice": 2, "cell": {"a": 3.916, "c": 9.035}, "sites": [["Bi", "2c", 0.25, 0.25, 0.3612], ["Cu", "2a", 0.75, 0.25, 0], ["O", "2b", 0.75, 0.25, 0.5], ["Se", "2c", 0.25, 0.25, 0.8276]], "relaxed_in": "r²SCAN", "starting_structure": "a calculated one from the Materials Project"}, "ground_state": {"method": "r²SCAN", "program": "dft", "energy_above_hull_meV_per_atom": 0, "magnetic_order": "none"}, "notes_on_the_results": {"notes": ["The same calculation in plain r²SCAN gives 935.50 eV. Part of that difference is the core's own, and alike in all of the element's crystals."]}, "run_times": {"this_property": ["HSE06 single point (8 atoms, 64 k-points): 11 s on 16 vCPUs (AMD EPYC).", "r²SCAN DFPT permittivity and Born charges with their ground state (8 atoms, 256 k-points, 1,014-point k-mesh for the density and further k-points of its own for the field's response): 49 s on 16 vCPUs (AMD EPYC).", "pydefect, image-charge correction: 2 s on 4 vCPUs (Intel Xeon).", "HSE06 ΔSCF core-level binding energy from a ground state and a spin-polarised core-hole run (64 atoms, 2×2×2 k-mesh): 55 min on 32 vCPUs (AMD EPYC).", "r²SCAN single point (8 atoms, 64 k-points): 5 s on 4 vCPUs (AMD EPYC).", "r²SCAN ΔSCF core-level binding energy from a ground state and a spin-polarised core-hole run (64 atoms, 2×2×2 k-mesh): 90 s on 16 vCPUs (AMD EPYC).", "Together these used 30 vCPU-hours."]}}